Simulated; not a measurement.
{"formula": "VFeCu", "space_group": "Cmcm", "property": "electric field gradients and quadrupole couplings", "method": {"name": "r²SCAN", "program": "dft", "known_error": "In our tests on 74 crystals, none a known magnet or with a U, 83 quadrupole couplings lay typically 10% from the measured ones, but small ones can be far off, and in four salts with nearly degenerate d orbitals Fe's Mössbauer splittings were mostly 1.6 to 3 times too large."}, "notes": ["The gradients are for atoms at rest. Vzz is the tensor's principal value of largest size. A coupling is the size of eQVzz/h, for the isotope's tabulated quadrupole moment Q (Stone, IAEA, INDC(NDS)-0833, 2021).", "The gradients are those of the magnetic state, whose order, uneven filling of the orbitals or slight distortion can give a site a gradient or an asymmetry that the structure's symmetry forbids. Where it makes a site's atoms differ, the largest is given. An NQR line leaves out the hyperfine field of that order, which would split it.", "The remaining notes are on the crystal's structure and ground state.", "r²SCAN puts the magnetic metals Cr, Fe and Co too low in energy beside many of their compounds, so one that has been made can seem unstable, most of all where that element is among its competing phases.", "r²SCAN can give a metal moments that are too large, or that the real one lacks, and can choose the wrong order.", "r²SCAN's large moments on V made several metals' volumes over 5% too large in our tests."], "caution": "Some of these results are doubtful; see the notes after them.", "structure": {"cell": {"a": 3.041, "b": 12.246, "c": 3.975}, "sites": [["V", "4c", 0, 0.085, 0.25], ["Fe", "4c", 0, 0.4203, 0.25], ["Cu", "4c", 0, 0.756, 0.25]], "relaxed_in": "r²SCAN", "starting_structure": "a calculated one from the Alexandria database"}, "values": {"sites": {"V": {"Vzz_1e21_V_per_m2": 1.02, "asymmetry": 0.87, "isotope": "51V", "quadrupole_coupling_size_MHz": 1.28, "highest_NQR_line_MHz": 0.252}, "Fe": {"Vzz_1e21_V_per_m2": 0.42, "asymmetry": 0.12}, "Cu": {"Vzz_1e21_V_per_m2": 0.16, "asymmetry": 0.95, "Vzz_axis": "along b", "isotope": "63Cu", "quadrupole_coupling_size_MHz": 0.871, "highest_NQR_line_MHz": 0.497}}}, "ground_state": {"method": "r²SCAN", "program": "dft", "energy_above_hull_meV_per_atom": 128, "magnetic_order": "ferrimagnetic"}, "notes_on_the_results": {"notes": ["At Cu, a coarser mesh of k-points changes the gradient by 9%.", "By Löwdin's projections, Cu's d orbitals hold 9.71 electrons, and dxy + dx²−y² − (dxz + dyz)/2 − dz² is +0.03, with z along the axis of Vzz. These counts move charge from anions to cations, so they compare only between sites with like neighbours, and to about 0.03 electron. A positive imbalance makes Vzz more positive, but uneven p orbitals, which aren't counted, often outweigh it.", "At V and Fe, a coarser mesh of k-points may change the gradient by up to a quarter, or by 0.04 × 10²¹ V/m² where it is small.", "Where the asymmetry is near 1, Vzz's sign and axis say little.", "The remaining notes are on the crystal's structure and ground state.", "The crystal's relaxation began in space group C2/m with 6 atoms in the primitive cell, and ended within 0.03 Å of the higher symmetry of space group Cmcm."]}, "run_times": {"this_property": ["r²SCAN single point with electric field gradients, 2 runs (6 atoms, spin-polarised): 67 s (2,352 k-points) and 2.2 min (5,346 k-points) on 16 vCPUs (AMD EPYC).", "r²SCAN single point (6 atoms, 1,280 k-points, spin-polarised): 2.0 min on 4 vCPUs (AMD EPYC).", "Together these used 61 vCPU-minutes."]}}